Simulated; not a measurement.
{"formula": "Co3Te4", "space_group": "C2/m", "property": "altermagnetism and spin splitting", "method": {"name": "r²SCAN", "program": "dft", "known_error": "Its classing of a given order agreed with a second analysis for all 137 antiferromagnets in our tests, so it is as sure as the calculated order and structure."}, "notes": ["The values leave out spin–orbit coupling.", "The remaining notes are on the crystal's structure and ground state.", "r²SCAN can give a metal moments that are too large, or that the real one lacks, and can choose the wrong order.", "r²SCAN puts the magnetic metals Cr, Fe and Co too low in energy beside many of their compounds, so this crystal's energy above the hull may be too high."], "structure": {"cell": {"a": 12.755, "b": 3.915, "c": 6.692, "beta": 121.33}, "sites": [["Co", "2a", 0, 0, 0], ["Co", "4i", 0.251, 0, 0.2586], ["Te", "4i", 0.133, 0, 0.4697], ["Te", "4i", 0.3687, 0, 0.0363]], "relaxed_in": "r²SCAN", "starting_structure": "a calculated one from the Alexandria database"}, "values": {"is_altermagnet": false, "largest_spin_moment_within_a_sphere_μB": 1.74}, "ground_state": {"method": "r²SCAN", "program": "dft", "energy_above_hull_meV_per_atom": 52, "magnetic_order": "antiferromagnetic"}, "notes_on_the_results": {"notes": ["In the calculated order, spins are opposed in all of the Co1–Co2 pairs at 2.74 Å and in all of the Co2–Co2 pairs at 3.79 Å. An element's sites are numbered as they come in the structure. The real crystal's pattern can be another.", "It isn't an altermagnet, since a translation takes one spin's atoms to the other's, which makes the two spins' bands the same at every k-point. None of the orders that were searched is one."]}}